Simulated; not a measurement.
{"series": "RhF2* + H* → RhF* + HF*, on the clean faces of conductors", "what_changes": "the face", "about": "These values are gathered from the members' own records, and the series may have further members that aren't given here. A pair of members is compared in the methods that have both. The methods disagree on it if two put it in opposite orders, each by more than any stated margin, and it's otherwise too close to tell if one is within that margin. Signs are counted likewise. A percentage is null where the mean size is within the margin. Agreement between methods doesn't show that they're right.", "quantities": [{"quantity": "the reaction's energy, in eV", "methods_and_checks": ["Plane-wave PAW DFT. rev-vdW-DF2 made the structures and vibrations, from starts that learned potentials proposed, and r²SCAN+rVV10, optB88-vdW and RPBE are single points on those structures. optB88-vdW is close kin to rev-vdW-DF2, so their agreement shows little, and RPBE has no dispersion, so it binds large fragments too weakly. A star marks what is adsorbed. Each fragment is alone in its cell on a clean face, where a film that grows is crowded and rough. Energies are electronic, with no zero-point energy unless they say so. Against 9 binding energies of H, O and small molecules on Ru, Rh and Ir, derived from measurements, the mean absolute error was 0.33 eV (29% of the mean size) in rev-vdW-DF2, 0.49 (43%) in r²SCAN+rVV10, 0.33 (29%) in optB88-vdW and 0.29 (25%) in RPBE. In rev-vdW-DF2, all of them were too strong. RPBE's error is mostly that of NH₃ and two alkanes, which it binds too weakly or not at all. In rev-vdW-DF2, 7 differences between them of over 0.2 eV (0.61 on average) were 25% off, and 100% had the right sign. So rev-vdW-DF2 missed our pass mark (0.2 eV and 25%, with differences under 50% off and 85% right in sign). Trends between faces are barely tested. No measured case had a halogen, a precursor or a large ligand, or was on Mo or a compound. In all 26 whole reactions that were checked against tabulated enthalpies (of metal halides, carbonyls and RuO₄), all four methods put the way from the gaseous precursor to the film too far uphill, by a mean 1.6 to 1.9 eV a molecule (47% to 57% of the mean size). Their spread doesn't show this error, and how it's shared among the steps is unknown."], "members": [{"member": "Rh(111)", "rev-vdW-DF2": 0.43, "r²SCAN+rVV10": 0.81, "optB88-vdW": 0.48, "RPBE": -0.03}, {"member": "RhAl(110)", "rev-vdW-DF2": 1.25, "r²SCAN+rVV10": 1.47, "optB88-vdW": 1.33, "RPBE": 0.87}]}, {"quantity": "the barrier, as the rise from the reactants to the highest of them, the top and the products, in eV"}]}